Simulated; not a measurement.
{"formula": "SrBi6V4O20", "space_group": "P-1", "property": "effective masses", "method": {"name": "r²SCAN without spin–orbit coupling or phonons, as the bare bands' conductivity masses, averaged over each edge's carriers at 300 K", "program": "The DFT code and BoltzTraP2 26.3.1"}, "notes": ["A carrier's mass is the harmonic mean over directions.", "The distance to the next band is the least at one k-point, among the states within 0.1 eV of the edge.", "Spin–orbit coupling on its heavy atoms can change the masses markedly.", "Coordinates of k are in the reciprocal axes of the conventional cell.", "The remaining notes are on the crystal's structure and ground state.", "With spin–orbit coupling a gap in r²SCAN is usually too narrow, so it needn't be nearer the real one than the gap without."], "caution": "Some of these results are doubtful; see the notes after them.", "values": {"electron_mass_mₑ": 3.3, "electron_masses_by_direction_mₑ": {"at 14° from [10−1]": 1.7, "at 16° from b": 5.5, "at 23° from the normal to the bc plane": 6.8}, "electron_density_of_states_mass_mₑ": 4.4, "effective_density_of_conduction_states_at_300_K_per_cm3": 2.3e+20, "conduction_bottom_at": "near k = (0.14, 0.05, −0.47)", "distance_to_the_next_conduction_band_eV": 0.11, "hole_mass_mₑ": 3.7, "hole_masses_by_direction_mₑ": {"at 2° from [101]": 1.9, "at 28° from [11−1]": 5.0, "at 26° from the normal to the ac plane": 14}, "hole_density_of_states_mass_mₑ": 5.6, "effective_density_of_valence_states_at_300_K_per_cm3": 3.3e+20, "valence_top_at": "zone-boundary point k = (0, 0.5, 0)", "distance_to_the_next_valence_band_eV": 0.17}, "structure": {"cell": {"a": 7.149, "b": 7.95, "c": 9.384, "alpha": 106.65, "beta": 93.75, "gamma": 112.68}, "sites": [["Sr", "1a", 0, 0, 0], ["Bi", "2i", 0.2008, 0.7104, 0.6705], ["Bi", "2i", 0.3438, 0.1264, 0.519], ["Bi", "2i", 0.4235, 0.7913, 0.0713], ["V", "2i", 0.0533, 0.275, 0.7596], ["V", "2i", 0.3446, 0.3945, 0.2607], ["O", "2i", 0.0529, 0.791, 0.4258], ["O", "2i", 0.1059, 0.2439, 0.2741], ["O", "2i", 0.1296, 0.8314, 0.1447], ["O", "2i", 0.1692, 0.5254, 0.837], ["O", "2i", 0.2318, 0.1804, 0.7575], ["O", "2i", 0.3345, 0.9097, 0.8959], ["O", "2i", 0.3541, 0.3048, 0.0751], ["O", "2i", 0.3745, 0.6313, 0.3143], ["O", "2i", 0.4453, 0.9636, 0.6281], ["O", "2i", 0.4691, 0.6257, 0.6305]], "relaxed_in": "r²SCAN", "starting_structure": "a calculated one from the Materials Project"}, "ground_state": {"method": "r²SCAN", "program": "dft", "energy_above_hull_meV_per_atom": 0, "magnetic_order": "none"}, "notes_on_the_results": {"notes": ["The remaining notes are on the crystal's structure and ground state.", "The ground state's band edges weren't searched for again with spin–orbit coupling, so its gap with that may be too wide.", "Without spin–orbit coupling, a wide gap in r²SCAN of an oxide of Bi is typically within about 10% of the measured edge of absorption."], "on_the_method": {"known_error": "We have no test on bands as narrow as its electrons' and holes', whose masses depend strongly on the functional, and whose real carriers often hop as small polarons."}}, "run_times": {"this_property": ["r²SCAN single point with band energies, 6 runs (31 atoms, 24 k-points): from 12 s (bands at 1 k-point) to 57 s (bands at 320 k-points) on 16 vCPUs (AMD EPYC), summing to 4.2 min.", "BoltzTraP2, band interpolation and Boltzmann transport (31 atoms, 10 bands, 583 irreducible k-points): 5 s on 4 vCPUs (AMD EPYC).", "Together these used 68 vCPU-minutes."]}}